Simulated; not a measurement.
{"formula": "Sr2RhZrO6", "space_group": "Fm-3m", "property": "electric field gradients and quadrupole couplings", "method": {"name": "r²SCAN", "program": "dft", "known_error": "In our tests on 74 crystals, none a known magnet or with a U, 83 quadrupole couplings lay typically 10% from the measured ones, but small ones can be far off, and in four salts with nearly degenerate d orbitals Fe's Mössbauer splittings were mostly 1.6 to 3 times too large."}, "notes": ["The gradients are for atoms at rest. Vzz is the tensor's principal value of largest size. A coupling is the size of eQVzz/h, for the isotope's tabulated quadrupole moment Q (Stone, IAEA, INDC(NDS)-0833, 2021).", "The gradients are those of the magnetic state, whose order, uneven filling of the orbitals or slight distortion can give a site a gradient or an asymmetry that the structure's symmetry forbids. Where it makes a site's atoms differ, the largest is given. An NQR line leaves out the hyperfine field of that order, which would split it.", "The remaining notes are on the crystal's structure and ground state.", "Without a U, r²SCAN can turn an insulating oxide or halide with moments into a metal.", "r²SCAN can give a metal moments that are too large, or that the real one lacks, and can choose the wrong order."], "caution": "The crystal's structure or ground state is in some doubt; see the notes after the results.", "values": {"sites": {"Sr": {"Vzz_1e21_V_per_m2": 0.0}, "Rh": {"Vzz_1e21_V_per_m2": 0.0}, "Zr": {"Vzz_1e21_V_per_m2": 0.0}, "O": {"Vzz_1e21_V_per_m2": 6.31, "asymmetry": 0.0, "Vzz_axis": "along ⟨100⟩ (along its bonds to Rh and Zr)", "isotope": "17O", "quadrupole_coupling_size_MHz": 3.91, "highest_NQR_line_MHz": 1.17}}}, "structure": {"cell": {"a": 8.045}, "sites": [["Sr", "8c", 0.25, 0.25, 0.25], ["Rh", "4a", 0, 0, 0], ["Zr", "4b", 0.5, 0.5, 0.5], ["O", "24e", 0.2446, 0, 0]], "relaxed_in": "r²SCAN", "starting_structure": "a calculated one from the Alexandria database"}, "ground_state": {"method": "r²SCAN", "program": "dft", "energy_above_hull_meV_per_atom": 9, "magnetic_order": "ferromagnetic"}, "notes_on_the_results": {"notes": ["Among the atoms of O, Vzz lies along 3 different directions.", "By Löwdin's projections, O's p orbital along the axis of Vzz holds 1.53 electrons, and the two across it 1.71 each on average. These counts move charge from anions to cations, so they compare only between sites with like neighbours, and to about 0.03 electron. In our tests an imbalance of under 0.2 electron followed the gradient poorly.", "The remaining notes are on the crystal's structure and ground state.", "The crystal lies 9 meV per atom above another structure of this formula, one built by analogy with a form of Sr₂ZrVO₆, in space group P-1.", "The Rh ions lie on a symmetry axis and, by a rough count from the net moment, may have their d level partly filled. Uniform strains that split it led to no clearly lower state, but no run started from a Jahn–Teller distortion that alternates from ion to ion. So r²SCAN could have missed a gap that needs such a distortion, or an order of the orbitals or charges.", "The ground state leaves out spin–orbit coupling, which is strong on Rh, and can change or remove the moments, and with them the order and any gap."]}, "run_times": {"this_property": ["r²SCAN single point with electric field gradients (10 atoms, 15×15×15 k-mesh, spin-polarised): 20 s on 16 vCPUs (Intel Xeon).", "r²SCAN single point with electric field gradients (10 atoms, 11×11×11 k-mesh, spin-polarised): 40 s on 4 vCPUs (Intel Xeon).", "r²SCAN single point (10 atoms, 1,024 k-points, spin-polarised): 39 s on 4 vCPUs (Intel Xeon).", "Together these used 11 vCPU-minutes."]}}